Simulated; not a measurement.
{"formula": "Cu3(SeO3)2Cl2", "space_group": "C2/m", "property": "infrared spectrum", "method": {"name": "r²SCAN+rVV10, from the harmonic vibrations at Γ and the Born charges, with those charges from Berry phases, and with the electronic permittivity in HSE06", "program": "dft", "known_error": "In our tests of r²SCAN on 200 measured infrared and Raman lines of 41 crystals, half of the frequencies were within 1.6% and nine in ten within 7%, soft ones worst, but no intensity was compared with a measurement; none of those tests was on a magnet."}, "notes": ["In our tests HSE06's electronic permittivity was 5% below the measured one in MnO, and 7 to 25% below PBEsol+U's in four oxides.", "By symmetry, the optical modes are 11Ag + 7Bg, seen in Raman spectra alone; and 7Au + 11Bu, seen in infrared spectra alone.", "Only a few kinds of bond are examined in naming a mode's motion, so it may also stretch others.", "The lines are at their harmonic, transverse frequencies. Stability away from Γ wasn't calculated. Intensities are areas, averaged over directions and for a mole of the formula as it's written. A relative one has the largest as 100, and is null where symmetry forbids the line. Brackets give the direction of the field that is absorbed. Only the main shares of the kinetic energy are given.", "The remaining notes are on the crystal's structure and ground state.", "r²SCAN binds monovalent Cu in oxides too weakly against divalent Cu and the metal, by about 0.1 eV for each Cu atom in our test against measurement. So it makes Cu₂O unstable against CuO and Cu, though the real one is stable. r²SCAN binds monovalent Cu in halides too weakly against divalent Cu and the metal, by 0.3 to 0.5 eV for each Cu atom in our tests against measurement. So it makes the real CuCl, CuBr and CuI unstable, and halides with less Cu too stable.", "Without a U, the gap in r²SCAN+rVV10 of a compound with moments on an open d shell can be several times too narrow.", "r²SCAN+rVV10 can choose the wrong magnetic order, or give one to a crystal that really has none."], "caution": "Some of these results are doubtful; see the notes after them.", "values": {"infrared_active_lines": 18, "strongest_line_cm-1": 637, "its_intensity_km_per_mol": 1638, "total_intensity_km_per_mol": 5732, "highest_polar_longitudinal_frequency_cm-1": 837, "lines": [{"frequency_cm-1": 50, "symmetry": "Bu (⊥ b)", "relative_intensity": 10, "raman_active": false, "kinetic_energy": "Cl 69%, Cu 30%"}, {"frequency_cm-1": 52, "symmetry": "Ag", "relative_intensity": null, "raman_active": true, "kinetic_energy": "Cu 96%"}, {"frequency_cm-1": 80, "symmetry": "Au (∥ b)", "relative_intensity": 6, "raman_active": false, "kinetic_energy": "Cl 66%, Se 23%"}, {"frequency_cm-1": 87, "symmetry": "Bg", "relative_intensity": null, "raman_active": true, "kinetic_energy": "Se 58%, Cu 21%, O 17%"}, {"frequency_cm-1": 95, "symmetry": "Bu (⊥ b)", "relative_intensity": 2, "raman_active": false, "kinetic_energy": "Cu 94%"}, {"frequency_cm-1": 101, "symmetry": "Bg", "relative_intensity": null, "raman_active": true, "kinetic_energy": "Cl 92%"}, {"frequency_cm-1": 115, "symmetry": "Ag", "relative_intensity": null, "raman_active": true, "kinetic_energy": "Cl 87%"}, {"frequency_cm-1": 118, "symmetry": "Bg", "relative_intensity": null, "raman_active": true, "kinetic_energy": "O 94%", "motion": "turns SeO₃ groups"}, {"frequency_cm-1": 134, "symmetry": "Ag", "relative_intensity": null, "raman_active": true, "kinetic_energy": "Se 39%, Cu 29%, Cl 19%"}, {"frequency_cm-1": 141, "symmetry": "Bu (⊥ b)", "relative_intensity": 4, "raman_active": false, "kinetic_energy": "Se 36%, Cu 33%, Cl 17%"}, {"frequency_cm-1": 161, "symmetry": "Au (∥ b)", "relative_intensity": 0, "raman_active": false, "kinetic_energy": "Cu 48%, O 21%, Cl 17%"}, {"frequency_cm-1": 171, "symmetry": "Bu (⊥ b)", "relative_intensity": 7, "raman_active": false, "kinetic_energy": "Cu 47%, Se 25%, Cl 18%"}, {"frequency_cm-1": 171, "symmetry": "Ag", "relative_intensity": null, "raman_active": true, "kinetic_energy": "O 39%, Cu 22%, Cl 20%"}, {"frequency_cm-1": 173, "symmetry": "Au (∥ b)", "relative_intensity": 3, "raman_active": false, "kinetic_energy": "O 94%", "motion": "turns SeO₃ groups"}, {"frequency_cm-1": 207, "symmetry": "Ag", "relative_intensity": null, "raman_active": true, "kinetic_energy": "Se 69%, O 18%", "motion": "shifts SeO₃ groups"}, {"frequency_cm-1": 222, "symmetry": "Ag", "relative_intensity": null, "raman_active": true, "kinetic_energy": "O 62%, Se 23%", "motion": "turns SeO₃ groups"}, {"frequency_cm-1": 243, "symmetry": "Bu (⊥ b)", "relative_intensity": 3, "raman_active": false, "kinetic_energy": "O 83%", "motion": "turns SeO₃ groups"}, {"frequency_cm-1": 251, "symmetry": "Bg", "relative_intensity": null, "raman_active": true, "kinetic_energy": "Cu 54%, O 31%"}, {"frequency_cm-1": 291, "symmetry": "Au (∥ b)", "relative_intensity": 14, "raman_active": false, "kinetic_energy": "Cu 54%, O 46%"}, {"frequency_cm-1": 300, "symmetry": "Bu (⊥ b)", "relative_intensity": 12, "raman_active": false, "kinetic_energy": "Cl 60%, Cu 38%"}, {"frequency_cm-1": 308, "symmetry": "Au (∥ b)", "relative_intensity": 1, "raman_active": false, "kinetic_energy": "O 39%, Cu 36%, Se 24%"}, {"frequency_cm-1": 314, "symmetry": "Ag", "relative_intensity": null, "raman_active": true, "kinetic_energy": "Cl 52%, Cu 44%"}, {"frequency_cm-1": 337, "symmetry": "Bg", "relative_intensity": null, "raman_active": true, "kinetic_energy": "O 80%", "motion": "bends SeO₃ groups"}, {"frequency_cm-1": 343, "symmetry": "Bu (⊥ b)", "relative_intensity": 3, "raman_active": false, "kinetic_energy": "Cu 66%, Se 22%"}, {"frequency_cm-1": 421, "symmetry": "Bu (⊥ b)", "relative_intensity": 13, "raman_active": false, "kinetic_energy": "O 78%, Se 16%", "motion": "bends SeO₃ groups"}, {"frequency_cm-1": 433, "symmetry": "Ag", "relative_intensity": null, "raman_active": true, "kinetic_energy": "O 87%", "motion": "bends SeO₃ groups"}, {"frequency_cm-1": 473, "symmetry": "Bg", "relative_intensity": null, "raman_active": true, "kinetic_energy": "O 87%", "motion": "turns SeO₃ groups"}, {"frequency_cm-1": 538, "symmetry": "Au (∥ b)", "relative_intensity": 9, "raman_active": false, "kinetic_energy": "O 85%", "motion": "turns SeO₃ groups"}, {"frequency_cm-1": 582, "symmetry": "Bu (⊥ b)", "relative_intensity": 84, "raman_active": false, "kinetic_energy": "O 82%", "motion": "stretches Cu–O"}, {"frequency_cm-1": 593, "symmetry": "Ag", "relative_intensity": null, "raman_active": true, "kinetic_energy": "O 86%", "motion": "bends SeO₃ groups"}, {"frequency_cm-1": 622, "symmetry": "Bg", "relative_intensity": null, "raman_active": true, "kinetic_energy": "O 88%", "motion": "stretches Se–O antisymmetrically"}, {"frequency_cm-1": 637, "symmetry": "Au (∥ b)", "relative_intensity": 100, "raman_active": false, "kinetic_energy": "O 89%", "motion": "stretches Se–O antisymmetrically"}, {"frequency_cm-1": 742, "symmetry": "Ag", "relative_intensity": null, "raman_active": true, "kinetic_energy": "O 92%", "motion": "stretches Se–O antisymmetrically"}, {"frequency_cm-1": 743, "symmetry": "Bu (⊥ b)", "relative_intensity": 65, "raman_active": false, "kinetic_energy": "O 86%", "motion": "stretches Se–O antisymmetrically"}, {"frequency_cm-1": 807, "symmetry": "Bu (⊥ b)", "relative_intensity": 15, "raman_active": false, "kinetic_energy": "O 93%", "motion": "stretches Se–O symmetrically"}, {"frequency_cm-1": 844, "symmetry": "Ag", "relative_intensity": null, "raman_active": true, "kinetic_energy": "O 90%", "motion": "stretches Se–O"}]}, "structure": {"cell": {"a": 8.96, "b": 6.164, "c": 7.545, "beta": 110.69}, "sites": [["Cu", "2a", 0, 0, 0], ["Cu", "4i", 0.4154, 0, 0.1645], ["Se", "4i", 0.1601, 0, 0.7353], ["Cl", "4i", 0.2904, 0, 0.3722], ["O", "4i", 0.3539, 0, 0.8675], ["O", "8j", 0.0821, 0.1913, 0.8524]], "relaxed_in": "r²SCAN+rVV10", "starting_structure": "a measured one from the Crystallography Open Database"}, "ground_state": {"method": "r²SCAN+rVV10", "program": "dft", "energy_above_hull_meV_per_atom": 1, "magnetic_order": "antiferromagnetic"}, "notes_on_the_results": {"notes": ["The second strongest line, at 582 cm⁻¹, is 84% as strong as the strongest, so a small error could make them change places.", "The Born charges, as means over directions and each element's atoms, are 2.05 for Cu, 3.15 for Se, −1.23 for Cl and −1.66 for O. A line's dipole needn't follow from the mean Born charges, since their principal values run from 1.04 to 2.98 for Cu, from 2.10 to 3.95 for Se, from −1.62 to −0.90 for Cl and from −3.17 to −0.65 for O."]}, "run_times": {"this_property": ["r²SCAN+rVV10 finite-difference Γ-point phonons with their ground state, 2 runs (26 atoms, spin-polarised): 7.4 min (64 k-points) and 48 min (240 k-points) on 16 vCPUs.", "r²SCAN+rVV10 single point with Berry-phase polarisation, 25 runs (26 atoms, 150 k-points, spin-polarised): 36 s to 3.1 min each on 16 vCPUs, summing to 38 min.", "HSE06 single point (26 atoms, 24 k-points, spin-polarised): 38 s on 16 vCPUs (AMD EPYC).", "HSE06 DFPT permittivity and Born charges with their ground state (26 atoms, 24 k-points, further k-points of its own for the field's response, spin-polarised): 22 min on 32 vCPUs (Intel Xeon).", "Together these used 37 vCPU-hours."]}}